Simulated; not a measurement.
{"formula": "MoMn2P12", "space_group": "C2/c", "property": "band gap under pressure", "method": {"name": "r²SCAN, from cells of slightly less and more volume with the shape and atoms relaxed, at 0 K", "program": "dft", "known_error": "In our tests of r²SCAN on nine mostly stiff crystals without moments, the gap's dE/d ln V was on average 1.0 eV from the measured one and its dE/dP 7 meV per GPa, though a soft crystal's error per GPa can be many times that."}, "caution": "Some of these results are doubtful; see the notes after them.", "structure": {"cell": {"a": 15.977, "b": 5.72, "c": 10.572, "beta": 115.95}, "sites": [["Mo", "4e", 0, 0.1952, 0.25], ["Mn", "8f", 0.1806, 0.3093, 0.0458], ["P", "8f", 0.0332, 0.4548, 0.9266], ["P", "8f", 0.0616, 0.1399, 0.6668], ["P", "8f", 0.1165, 0.0518, 0.5046], ["P", "8f", 0.1532, 0.325, 0.241], ["P", "8f", 0.1781, 0.3239, 0.8366], ["P", "8f", 0.2271, 0.323, 0.5751]], "relaxed_in": "r²SCAN", "starting_structure": "a calculated one from the Materials Project"}, "values": {"gap_slope_with_pressure_meV_per_GPa": 1.3, "gap_slope_with_log_volume_eV": -0.19, "least_direct_gap_slope_with_log_volume_eV": -0.63, "hydrostatic_bulk_modulus_GPa": 149}, "ground_state": {"method": "r²SCAN", "program": "dft", "energy_above_hull_meV_per_atom": 11, "band_gap_eV": 0.25, "magnetic_order": "none"}, "notes_on_the_results": {"notes": ["With 1% less and more volume (steps of 0.01 in ln V), and the shape and atoms relaxed, the pressure changes by +1.53 and −1.46 GPa, which is a bulk modulus of 149 GPa. Each 1% of volume changes a by 0.35%, b by 0.31% and c by 0.35%, and the angles too.", "The r²SCAN gap changes by +1 meV when squeezed and by −2 meV when stretched, so dE/d ln V is −0.19 eV and dE/dP is 1.3 meV per GPa.", "The least direct gap changes by +6 meV when squeezed and by −7 meV when stretched, so its dE/d ln V is −0.63 eV and its dE/dP is 4.2 meV per GPa.", "A slope of under 1 eV in the volume is within the method's error, so even its sign is unsure.", "The remaining notes are on the crystal's structure and ground state.", "In r²SCAN, a gap as narrow as this crystal's is often half the real one, or less."]}, "run_times": {"this_property": ["r²SCAN relaxation in a fixed cell, 7 runs (30 atoms, 108 k-points): from 11 s (1 step) to 44 s (6 steps) on 16 vCPUs (AMD EPYC), summing to 3.6 min.", "r²SCAN single point with band energies, 3 runs (30 atoms, 60 k-points, bands at 103 k-points): 18 to 27 s each on 16 vCPUs (AMD EPYC), summing to 68 s.", "Together these used 76 vCPU-minutes."]}}